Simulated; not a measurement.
{"formula": "Zr(PO4)F", "space_group": "C2/c", "property": "point defect", "of": {"defect": "C on O's site", "site": ["O", "8f", 0.1553, 0.0084, 0.408]}, "method": {"name": "r²SCAN supercell at one k-point, searched from several starting structures in PBEsol, corrected for its size, and set against HSE06's band edges", "program": "VASP 6.6.1, with our DFT code for the band edges and the permittivity, and pydefect 0.10.1 for the correction", "known_error": "Twenty-four acceptors' levels were 0.26 eV from measured ones on average, and mostly too deep; formation energies were 0.5 eV off for Schottky and Frenkel pairs, nearly all in halides, and a like calculation of neutral oxygen vacancies was 0.8 eV off."}, "notes": ["Each charge's spin was chosen at a k-point that splits degenerate levels, and in PBEsol unless another came close there, so a higher one may be the true one. Only the nearest neighbours are listed, so longer bonds may be left out.", "The remaining notes are on the crystal's structure and ground state.", "The gap in r²SCAN is typically 20 to 30% too narrow, by our tests."], "caution": "Some of these results are doubtful; see the notes after them.", "values": {"stable_charges": null, "transition_levels": null, "formation_energy_with_fermi_level_at_valence_band_top_eV": null, "formation_energy_with_fermi_level_in_mid_gap_eV": null}, "structure": {"cell": {"a": 7.717, "b": 7.373, "c": 7.715, "beta": 117.81}, "sites": [["Zr", "4c", 0.25, 0.25, 0], ["P", "4e", 0, 0.1303, 0.25], ["O", "8f", 0.0978, 0.2494, 0.1585], ["O", "8f", 0.1553, 0.0084, 0.408], ["F", "4e", 0, 0.6632, 0.25]], "relaxed_in": "r²SCAN", "starting_structure": "a guess, made by putting other elements into another crystal's structure, and relaxing or resizing it with learned potentials"}, "ground_state": {"method": "r²SCAN", "program": "our DFT code", "energy_above_hull_meV_per_atom": 7, "magnetic_order": "none"}, "notes_on_the_results": {"notes": ["Charges from +4 to −2 were calculated, in a supercell of 70 atoms whose images lie 10.7 Å apart. There, at one mean-value k-point, away from Γ, VASP relaxed 24 defect structures with PBEsol, and then, with r²SCAN, the best at each charge that the defect held. A relaxation stops, often at its first step in the second functional, once it is predicted to gain under 4 meV more in the first or 8 meV in the second, and that gain is counted. One that runs out of steps may have up to 50 meV left. The size correction (after Kumagai and Oba) uses a static permittivity of 7.9 to 10.6 by axis. Of two sites it is on the one that is lowest at a charge of −2, by 0.03 eV in PBEsol. Its other charges were started only there, and on another site its levels may differ.", "The band edges are HSE06's, by our DFT code, 6.1 eV apart. Aligned by the mean electrostatic potential, HSE06's valence-band top lies 0.80 eV below r²SCAN's, and its conduction-band bottom 0.42 eV above r²SCAN's, whose gap is 4.91 eV with the supercell's settings. Unless it is said below, a deep level stays put while those edges move, so its depth changes by that edge's shift.", "The defect's levels aren't settled, since at a charge of +4 the whole cell rearranged.", "The study goes on without counting those runs of the defect, so none of the numbers below is settled. That leaves no calculated state at a charge of +4, though one there may be stable. It may lie far lower, so any formation energy below may be far too high, and any charge beyond those that were calculated is a guess. As the Fermi level rises through the gap, the defect's charge goes from +3 to +2, then 0, then −1, then −2. (+3/+2) lies 1.62 eV above the valence-band top and 4.51 eV below the conduction-band bottom. (+2/0) lies 3.01 eV above the valence-band top and 3.12 eV below the conduction-band bottom. It takes more than one electron at once (negative U), and there the charge +1 lies 0.56 eV higher. (0/−1) isn't settled: it comes out 4.21 eV above the valence-band top and 1.92 eV below the conduction-band bottom, but would move towards the trapped hole's level by as much as that one is too deep. The crossing (0/−2) doesn't depend on that, and lies 4.59 eV above the valence-band top. (−1/−2) lies 4.98 eV above the valence-band top and 1.15 eV below the conduction-band bottom: its hole traps itself on and around one C (one with 1 P and 1 Zr neighbours). That comes from the closed shell's own orbital, counted from the band edge, which avoids the self-interaction that spreads such a carrier. This level moves with that edge, so HSE06's shift is no part of its depth.", "At a charge of −2, it has 1 P at 1.62 Å and 1 Zr at 1.94 Å, where O had 1 P at 1.54 Å and 1 Zr at 2.05 Å, and lies 0.3 Å off the site. At a charge of 0, with two unpaired electrons and 76% of the atoms' spin on one C, it has 1 P at 1.73 Å and 1 Zr at 2.23 Å, where O had 1 P at 1.54 Å and 1 Zr at 2.05 Å. At a charge of +2, it has 1 O at 1.24 Å, where O had 1 P at 1.54 Å and 1 Zr at 2.05 Å (of which 1 Zr is now 2.46 Å away and 1 P is now 1.94 Å away), and lies 0.6 Å off the site, and 2 O atoms have moved 1.1 to 1.4 Å off their sites. At a charge of +3, with one unpaired electron and 65% of the atoms' spin on one O and one C, it has 1 O at 1.19 Å, where O had 1 P at 1.54 Å and 1 Zr at 2.05 Å (of which 1 Zr is now 2.78 Å away and 1 P is now 1.92 Å away), and lies 0.7 Å off the site, and 2 O atoms have moved 1.2 to 1.4 Å off their sites. At a charge of −1 the defect has the trapped hole. 48% of its orbital is on one C, with 26% on one Zr nearby. The C's bond to P, of 1.62 Å, lengthens by 0.05 Å, and its bond to Zr, of 1.94 Å, lengthens by 0.10 Å.", "Formation energy, not settled: 4.58 eV with the Fermi level in mid-gap (−3.07 eV at the valence-band top and 1.50 eV at the conduction-band bottom), under the conditions of growth that favour the defect most, with chemical potentials, counted from the elements at 0 K, of 0.00 eV for C and −3.41 eV for O, in equilibrium with elemental C, elemental P, solid ZrP₂O₇ (structure by analogy) and solid Zr₂O(PO₄)₂ from the Materials Project. Where the energy is below zero, the defect would form until it had moved the Fermi level. These energies put the crystal 7 meV per atom above its competing phases of other formulas, which is within the functional's error, so it is taken as level with them, which narrows the chemical potentials' range or fixes them.", "At a charge of +3 the defect can capture an electron from the conduction-band bottom, which frees 4.51 eV. Its luminescence isn't settled, since its levels aren't, so these numbers are only for information. The atoms then move, by 3.7 amu^½ Å in mass-weighted distance, and give 1.61 eV to phonons, so the emission peaks at 2.90 eV. Of that relaxation, 0.49 eV is the correction for the cell's size, mostly for the ions' polarisation beyond it. The motion and its forces are only those within the cell. By the forces that set off that motion, the phonons' mean energy is 103 meV, and so the Huang–Rhys factor is 16. That makes the band 0.96 eV wide at half its height in the cold, and 0.98 eV at 300 K. The two states' parabolas cross 1.3 eV up, which is the classical barrier to capture without light. Any error in HSE06's gap passes into these energies.", "At a charge of +4, +2 and 0 at least one starting structure didn't settle, or rearranged the whole cell, and is left out.", "These further numbers aren't settled. A state at a charge of +4 isn't counted, since the whole cell rearranged. If it is counted, then by r²SCAN's own states, at +4, +3, +2, +1, 0, −1 and −2, without the trapped one, (+4/+2) lies 2.02 eV above the valence-band top."]}, "run_times": {"this_property": ["Our DFT code, r²SCAN single point (14 atoms, 45 k-points): 8 s on 4 vCPUs (Intel Xeon).", "Our DFT code, HSE06 single point with band energies (14 atoms, 45 k-points, bands at 5 k-points): 53 s on 16 vCPUs (Intel Xeon).", "Our DFT code, r²SCAN single point with band energies (14 atoms, 96 k-points, bands at 4 k-points): 11 s on 4 vCPUs (Intel Xeon).", "Our DFT code, r²SCAN DFPT Γ-point phonons, permittivity and Born charges with their ground state (14 atoms, 45 k-points, further k-points of its own for the field's response): 35 s on 16 vCPUs (Intel Xeon).", "pydefect, finite-size charge corrections, 36 runs: 1 to 4 s each on 4 vCPUs, summing to 90 s.", "Its runs, timed or not, include those on the perfect crystal, and any on an element, but not those behind its hull of competing phases."]}}